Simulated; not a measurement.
{"formula": "YPd4CuGa2", "space_group": "R-3m", "property": "electric field gradients and quadrupole couplings", "method": {"name": "r²SCAN", "program": "dft", "known_error": "In our tests on 74 crystals, 83 quadrupole couplings of various elements lay typically 10% from the measured ones, and within 25% four times in five, though small ones can be far off."}, "caution": "Some of these results are doubtful; see the notes after them.", "values": {"sites": null}, "structure": {"cell": {"a": 4.302, "c": 24.279}, "sites": [["Y", "3a", 0, 0, 0], ["Pd", "6c", 0, 0, 0.1291], ["Pd", "6c", 0, 0, 0.3983], ["Cu", "3b", 0, 0, 0.5], ["Ga", "6c", 0, 0, 0.24]], "relaxed_in": "r²SCAN", "starting_structure": "a calculated one from the Alexandria database"}, "ground_state": {"method": "r²SCAN", "program": "dft", "energy_above_hull_meV_per_atom": 82, "magnetic_order": "none"}, "notes_on_the_results": {"notes": ["The gradients are for atoms at rest. Vzz is the tensor's principal value of largest size, in 10²¹ V/m², and η its asymmetry. C_Q is the size of eQVzz/h, for ⁶³Cu, which has spin 3/2 and Q = −220 mb (Stone, IAEA, INDC(NDS)-0833, 2021). A site's number counts its element's sites in the structure's order. None is given as a value, since a gradient at Cu didn't settle.", "The gradient at Cu didn't settle, since its Vzz of about −0.08 changes by 0.07 on a coarser mesh of k-points.", "Vzz at other sites: Y −3.69, Pd1 +3.40, Pd2 +2.84, Ga +6.53.", "At another element's site that isn't called unsure, a coarser mesh of k-points may change the gradient by up to a quarter, or by 0.04 × 10²¹ V/m² where it is small."]}, "run_times": {"this_property": ["r²SCAN single point with electric field gradients, 2 runs (8 atoms): 10 s (3,200 k-points) and 14 s (1,728 k-points) on 16 vCPUs (AMD EPYC)."]}}